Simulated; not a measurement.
{"formula": "La3ZnN", "space_group": "Pm-3m", "property": "orbital make-up of the electronic states", "method": {"name": "r²SCAN+rVV10, with Löwdin's projections of the states", "program": "our DFT code", "known_error": "In our tests on 61 crystals, our DFT code and VASP agreed within 0.05 eV on a centre and 1 point on a share nine times in ten, but another choice of orbitals often changes a share by 10 to 60% of itself, and typically moves a centre by 0.1 eV, or by 0.3 for an early metal's d and 0.7 for a metal's p."}, "notes": ["Our DFT code projects the states on free atoms' orbitals, made orthogonal by Löwdin's method, and our own script averages over energy, so counts and shares are approximate.", "A shell's centre is the mean energy of the middle 80% of its filled states, over all its element's atoms, and its marks are the means around their 10% and 90% points. Its count includes its share of the bonds, so a formally empty shell has one too.", "What a shell has below the lowest energy that is counted, as in the 2s bands of N, O and F, is left out, so its count can be short.", "In our tests against measurement (in arXiv:1505.05245 and arXiv:2007.11150), r²SCAN put the d states of Zn and Cd 1.6 to 3.2 eV too high.", "Energies are from the Fermi level, and states are counted down to −12 eV, or −17 for Zn 3d. A shell may have gaps between its marks, so its centre is a mean and needn't be a level. Weight in a distant band can pull a mark far out, and the centre too.", "Densities of states are of both spins, and are converged to about 5%, except beside narrow peaks and in dips. Those at the Fermi level are averaged over about 0.1 eV, so beside a steep edge they take in its tail.", "The rest of the states lies in shells that aren't named, such as most elements' outer s, or in no orbital, as between the atoms. Most metals' empty p shells aren't projected on, so their neighbours' counts and shares take in part of that weight.", "The d shell of La is wide enough to take in part of the neighbours' states, so its weight in the filled states and at the Fermi level can be too high.", "The f shell of La is empty in the free atom, so its count is mixed in from other states, and its weight in the filled states and at the Fermi level depends much on the projection."], "caution": "The crystal's structure or ground state is in some doubt; see the notes after the results.", "values": {"filled_shells": {"La 5d": {"electrons_per_atom": 2.1, "centre_eV": -1.36, "lower_mark_eV": -3.9, "upper_mark_eV": -0.2}, "La 4f": {"electrons_per_atom": 0.2, "centre_eV": -1.79, "lower_mark_eV": -3.7, "upper_mark_eV": -0.2}, "Zn 3d": {"electrons_per_atom": 10.0, "centre_eV": -6.5, "lower_mark_eV": -6.5, "upper_mark_eV": -6.5}, "N 2p": {"electrons_per_atom": 3.9, "centre_eV": -2.97, "lower_mark_eV": -4.0, "upper_mark_eV": -1.9}}, "states_at_the_fermi_level_per_eV_per_atom": 0.78, "mean_states_per_eV_per_atom_in_ranges_from_the_fermi_level": {"−1.5 to 0 eV": 0.77, "−0.3 to 0 eV": 1.0, "0 to 0.3 eV": 0.67, "0 to 1.5 eV": 0.79}, "shares_at_the_fermi_level_percent": {"La 5d": 77, "La 4f": 6, "N 2p": 1, "the rest": 16}, "states_at_the_fermi_level_per_eV_per_atom_of_its_element": {"La 5d": 1.0, "La 4f": 0.075, "Zn 3d": 0.011, "N 2p": 0.036}}, "structure": {"cell": {"a": 5.057}, "sites": [["La", "3c", 0, 0.5, 0.5], ["Zn", "1a", 0, 0, 0], ["N", "1b", 0.5, 0.5, 0.5]], "relaxed_in": "r²SCAN+rVV10", "starting_structure": "a calculated one from the Alexandria database"}, "ground_state": {"method": "r²SCAN+rVV10", "program": "our DFT code", "energy_above_hull_meV_per_atom": 55, "magnetic_order": "none"}, "notes_on_the_results": {"notes": ["Within 1.5 eV of the Fermi level the density of states, per eV and atom and averaged over about 0.1 eV, is highest (1.46) at the upper end of that range. Within 1.5 eV of the Fermi level it is lowest (0.18) at the lower end of that range.", "The remaining notes are on the crystal's structure and ground state.", "The crystal lies 55 meV per atom above another structure of this formula, one from OQMD in space group Pnma."]}, "run_times": {"this_property": ["Our DFT code, r²SCAN+rVV10 single point with density of states (5 atoms, 7×7×7 k-mesh, 13×13×13 k-mesh for the density of states): 20 s on 4 vCPUs (Intel Xeon)."]}}